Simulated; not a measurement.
{"formula": "Mg3HgSe4", "space_group": "P-43m", "property": "Seebeck coefficient against doping and temperature", "of": {"carriers": "electrons"}, "method": {"name": "Boltzmann equation at a constant relaxation time, on HSE06's bands with spin–orbit coupling, as our own script fitted them to its levels and r²SCAN's", "program": "The DFT code and BoltzTraP2 26.3.1", "known_error": "In our only tests with gaps over 1 eV in r²SCAN, on three oxides and TiCoSb, whose gaps reach 2.2 eV, it fell short of all 14 measured coefficients, typically by a third."}, "notes": ["BoltzTraP2 interpolated the bands from 70 k-points that symmetry leaves distinct, and misses further points near the edges by about 1 meV.", "Each mass is that of one parabolic band with as many electrons and the same conductivity or Seebeck coefficient.", "While one sign of carrier conducts, the coefficient depends on how the relaxation time changes with energy, and not on its length. The second set of values has scattering in proportion to the density of states, which in doped crystals missed measurements by more, nearly always falling short, and sometimes had the wrong sign.", "Doping only moves the Fermi level in the static crystal's bands, which is crude at 10²¹ per cm³. Phonon drag and polarons are left out, and whether the crystal can be so doped or so heated isn't calculated.", "The remaining notes are on the crystal's structure and ground state.", "The gap in r²SCAN+rVV10 is typically 20 to 30% too narrow, by our tests.", "With spin–orbit coupling a gap in r²SCAN+rVV10 is usually too narrow, so it needn't be nearer the real one than the gap without."], "caution": "Some of these results are doubtful; see the notes after them.", "structure": {"cell": {"a": 5.979}, "sites": [["Mg", "3c", 0, 0.5, 0.5], ["Hg", "1a", 0, 0, 0], ["Se", "4e", 0.2575, 0.2575, 0.2575]], "relaxed_in": "r²SCAN+rVV10", "starting_structure": "a calculated one, made by putting other elements into a structure from the Materials Project or the Crystallography Open Database and relaxing it with the learned potential PET-OMat"}, "values": {"net_doping_per_cm3": [1e+18, 1e+19, 1e+20, 1e+21], "seebeck_coefficient_microvolt_per_K": {"300 K": [-270, -104, -28, null], "600 K": [-360, -175, -57, null], "900 K": [-416, -226, -88, null]}, "seebeck_coefficient_with_scattering_by_density_of_states_microvolt_per_K": {"300 K": [-220, -69, -9, null], "600 K": [-306, -127, -16, null], "900 K": [-357, -169, -29, null]}, "conductivity_over_relaxation_time_1e18_per_ohm_m_s": {"300 K": [0.16, 1.5, 12, null], "600 K": [0.15, 1.4, 12, null], "900 K": [0.14, 1.4, 11, null]}, "fermi_level_above_the_conduction_band_bottom_eV": {"300 K": [-0.01, 0.09, 0.39, null], "600 K": [-0.08, 0.06, 0.38, null], "900 K": [-0.18, 0.02, 0.36, null]}, "conductivity_mass_in_electron_masses": {"300 K": [0.18, 0.19, 0.24, null], "600 K": [0.19, 0.2, 0.24, null], "900 K": [0.2, 0.21, 0.25, null]}, "seebeck_mass_in_electron_masses": {"300 K": [0.17, 0.18, 0.2, null], "600 K": [0.18, 0.18, 0.21, null], "900 K": [0.18, 0.19, 0.22, null]}, "highest_power_factor_over_relaxation_time_1e10_W_per_m_K2_s": {"300 K": 1.7, "600 K": 4.6, "900 K": 9.8}, "doping_at_that_power_factor_per_cm3": {"300 K": 6e+18, "600 K": 2e+19, "900 K": 2e+20}, "seebeck_coefficient_at_that_power_factor_microvolt_per_K": {"300 K": -134, "600 K": -133, "900 K": -72}, "with_a_coefficient_of_at_least_100_microvolt_per_K": {"highest_power_factor_over_relaxation_time_1e10_W_per_m_K2_s": {"900 K": 8.6}, "doping_at_that_power_factor_per_cm3": {"900 K": 7e+19}, "seebeck_coefficient_at_that_power_factor_microvolt_per_K": {"900 K": -101}}, "gap_of_these_bands_eV": 2.2}, "ground_state": {"method": "r²SCAN+rVV10", "program": "dft", "energy_above_hull_meV_per_atom": 31, "magnetic_order": "none"}, "notes_on_the_results": {"notes": ["The bands are r²SCAN's, corrected by a fit to HSE06's own levels at 34 k-points. Near the edges the fit misses a point that is left out of it by about 1 meV, on average.", "The bands have a gap of 2.20 eV, against a gap of 1.76 eV in r²SCAN with spin–orbit coupling.", "Within 0.3 eV of their bottom, the conduction bands have minima at Γ (one valley).", "A null Seebeck coefficient at one doping is where the Fermi level would lie over 0.5 eV beyond the gap, which wasn't calculated.", "The highest power factor is sought among the dopings of 10¹⁷ to 10²¹ per cm³ that give the coefficient the carriers' own sign, and leave the Fermi level within 0.5 eV of the gap. At 900 K it is still rising at one of those limits. At 900 K its coefficient is under 100 μV/K in size, so the carriers' own conduction of heat would leave a poor thermoelectric."]}, "run_times": {"this_property": ["r²SCAN single point, 2 runs (8 atoms): 7 s (54 k-points) and 8 s (256 k-points) on 4 vCPUs.", "r²SCAN single point with band energies, 2 runs (8 atoms, 54 k-points): 6 s (bands at 2 k-points) and 9 s (bands at 19 k-points) on 4 vCPUs.", "r²SCAN+SOC single point with band energies, 3 runs (8 atoms, 54 k-points): from 11 s (bands at 19 k-points) to 18 s (bands at 63 k-points) on 16 vCPUs (AMD EPYC), summing to 40 s.", "r²SCAN+SOC single point with band energies (8 atoms, 54 k-points, bands at 4 k-points): 19 s on 4 vCPUs (AMD EPYC).", "Gaussian-process model of a hybrid's correction to the bands, 3 runs: 1 to 2 s each on 4 vCPUs (AMD EPYC), summing to 4 s.", "HSE06+SOC single point with band energies, 2 runs (8 atoms, 3×3×3 k-mesh, light settings): 1.7 min (bands at 12 k-points) and 2.3 min (bands at 18 k-points) on 16 vCPUs (AMD EPYC).", "BoltzTraP2, band interpolation and Boltzmann transport (8 atoms, 18 bands, 70 irreducible k-points): 5 s on 4 vCPUs (AMD EPYC).", "BoltzTraP2, band interpolation and search for valleys (8 atoms, 18 bands, 70 irreducible k-points): 3 s on 4 vCPUs (AMD EPYC).", "Together these used 78 vCPU-minutes."]}}